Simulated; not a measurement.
{"formula": "C8H20N6O4S2", "space_group": "P-1", "property": "relaxed structure and formation energy", "method": {"name": "r²SCAN+rVV10", "program": "dft", "known_error": "On molecular and organic crystals with hydrogen in our tests, none with a Hubbard U, it put 14 formation energies 0.1 eV per atom below their measured enthalpies, and made volumes 5% too small, on average. Its competing phases and elements may have used any of our builds. Put on one zero, their energies agreed within 0.13 meV per atom in nine of ten, but about one magnetic run in fifty ended in another state."}, "notes": ["The hull is built from a list of measured and predicted phases of these elements, in the same method. Most of those were relaxed by a learned potential and then loosely by DFT, which in a few left the potential's cell as it was.", "The formation energy leaves out zero-point energy, which matters with so much hydrogen, and in our tests those of compounds rich in N–H bonds lay 0.06 to 0.19 eV per atom below their measured enthalpies.", "The cohesive energy is relative to free atoms, and not to free molecules.", "An organic compound can lie far above the hull and still keep, since its bonds change only over high barriers.", "The groups are judged by their atoms' distances, and leave out bonds to metals.", "A label such as C1 counts that element's sites, in the structure's order.", "The formation energy is relative to graphite, H₂ molecules, O₂ molecules, N₂ molecules and orthorhombic S₈.", "Our list of phases has no other structure of this formula, so none was compared.", "In a crystal of molecules, the gap in r²SCAN+rVV10 was typically 35 to 45% narrower than by G₀W₀ in our tests."], "structure": {"cell": {"a": 6.21, "b": 6.51, "c": 9.199, "alpha": 80.92, "beta": 80.06, "gamma": 75.84}, "sites": [["C", "2i", 0.105, 0.4054, 0.4903], ["C", "2i", 0.2337, 0.0227, 0.1167], ["C", "2i", 0.3195, 0.8996, 0.7161], ["C", "2i", 0.379, 0.6918, 0.8149], ["H", "2i", 0.0546, 0.6381, 0.8596], ["H", "2i", 0.1583, 0.9983, 0.7571], ["H", "2i", 0.177, 0.7887, 0.5623], ["H", "2i", 0.22, 0.5033, 0.7227], ["H", "2i", 0.2491, 0.4194, 0.9014], ["H", "2i", 0.2633, 1.0084, 0.4956], ["H", "2i", 0.3823, 0.7258, 0.9266], ["H", "2i", 0.4477, 0.9892, 0.7128], ["H", "2i", 0.4556, 0.7701, 0.5143], ["H", "2i", 0.4557, 0.3994, 0.2254], ["O", "2i", 0.0926, 0.2614, 0.418], ["O", "2i", 0.2733, 0.41, 0.5475], ["N", "2i", 0.2113, 0.1921, 0.0458], ["N", "2i", 0.2158, 0.5548, 0.8248], ["N", "2i", 0.3074, 0.864, 0.5618], ["S", "2i", 0.2586, 0.7918, 0.2177]], "relaxed_in": "r²SCAN+rVV10", "before_relaxation": {"source": "a measured one from the Crystallography Open Database", "space_group": "P-1", "cell": {"a": 6.404, "b": 6.62, "c": 9.377, "alpha": 80.8, "beta": 81.18, "gamma": 74.45}, "sites": [["C", "2i", 0.1024, 0.4044, 0.4915], ["C", "2i", 0.2374, 0.0334, 0.1134], ["C", "2i", 0.3102, 0.8895, 0.7098], ["C", "2i", 0.3716, 0.6861, 0.8094], ["H", "2i", 0.081, 0.6264, 0.8487], ["H", "2i", 0.166, 0.9689, 0.7452], ["H", "2i", 0.2132, 0.7809, 0.554], ["H", "2i", 0.2181, 0.5102, 0.735], ["H", "2i", 0.2523, 0.4395, 0.8865], ["H", "2i", 0.2759, 0.9777, 0.5019], ["H", "2i", 0.3787, 0.7187, 0.9055], ["H", "2i", 0.4123, 0.9736, 0.7119], ["H", "2i", 0.4426, 0.7812, 0.524], ["H", "2i", 0.4843, 0.3932, 0.2262], ["O", "2i", 0.0871, 0.2604, 0.4257], ["O", "2i", 0.2682, 0.4093, 0.5454], ["N", "2i", 0.2143, 0.2005, 0.0493], ["N", "2i", 0.215, 0.5521, 0.8211], ["N", "2i", 0.3105, 0.8537, 0.5571], ["S", "2i", 0.2642, 0.8013, 0.2086]]}}, "values": {"formation_energy_eV_per_atom": -0.394, "energy_above_hull_meV_per_atom": 114, "cohesive_energy_eV_per_atom": 4.26, "band_gap_eV": 3.32, "gap_is_direct": false, "least_direct_gap_eV": 3.37, "density_g_per_cm3": 1.55, "volume_Å3_per_atom": 8.81, "magnetic_order": "none", "covalent_groups_of_non_metals_per_formula_unit": {"C2O4": 1, "CNS": 2, "C2H10N2": 2}, "dimensions_of_bonding": 0, "is_polar": false, "nearest_neighbours_Å": {"H–N": 1.04, "C–H": 1.09, "C–N": 1.18, "C–O": 1.26, "C–S": 1.63}, "neighbours": {"C1": "2 O at 1.26 Å (125° apart) and 1 C at 1.57 Å", "C2": "1 N at 1.18 Å and 1 S at 1.63 Å (N–C–S 178°)", "C3 and C4": "2 H at 1.09 Å (108° apart), 1 N at 1.49 Å and 1 C at 1.51 Å (N–C–C 112 to 113°)", "H1 and H5": "1 N at 1.04 Å, facing 1 N at 1.86 to 1.90 Å (N–H···N 162 to 168°)", "H2, H7, H8 and H10": "1 C at 1.09 Å", "H3, H4, H6 and H9": "1 N at 1.04 Å, facing 1 O at 1.76 to 1.86 Å (N–H···O 160 to 173°)", "O1 and O2": "1 C at 1.26 Å", "N1": "1 C at 1.18 Å", "N2 and N3": "3 H at 1.04 Å and 1 C at 1.49 Å", "S": "1 C at 1.63 Å"}, "lowest_mixture_of_other_formulas": [{"formula": "NH4CH2O2N", "space_group": "Ibam", "share_of_atoms": 0.55, "formation_energy_eV_per_atom": -0.731, "structure_is_from": "the Materials Project"}, {"formula": "(NH4)2S", "space_group": "Fm-3m", "share_of_atoms": 0.206, "formation_energy_eV_per_atom": -0.377, "structure_is_from": "OQMD"}, {"formula": "C", "share_of_atoms": 0.15}, {"formula": "(NH4)2S5", "space_group": "P2_1/c", "share_of_atoms": 0.094, "formation_energy_eV_per_atom": -0.3, "structure_is_from": "the Materials Project"}], "energy_above_that_mixture_meV_per_atom": 114}, "measured": ["Measured at 298 K: a = 6.404 Å, b = 6.620 Å, c = 9.377 Å, α = 80.80°, β = 81.18° and γ = 74.45° (Narimani and Yamin, Acta Crystallographica E, 2010; COD 2225200). The relaxed volume is 6.1% smaller. In the measured cell, the relaxed fractional coordinates put every atom but H within 0.13 Å of its measured place, and every H within 0.28 Å. A measured place of H is often rough, above all where it was found with X-rays, which hardly see H and put it too near the atom that it is bonded to. One C atom's nearest N in the measured crystal lies at 1.15 Å, and in the relaxed one those two lie 1.18 Å apart. Either the calculation or the measurement may be at fault, since published coordinates are often much less sure than the cell.", "Measured: volume 9.39 Å³/atom (298 K, diffraction)."], "notes_on_the_results": {"notes": ["DFT reaches this structure both by itself and after a learned potential has taken the relaxation's first steps. No distortion of lower symmetry was looked for, except any that an order of spins or orbitals brings, so the crystal may be unstable against one.", "Its volume ends 6% smaller than in the measured structure from which it began. The calculation leaves out thermal and zero-point expansion.", "The strongest bonds, judged by their lengths, form separate C₂H₁₀N₂, C₂O₄ and SCN groups, and the shortest contact between those is H–O at 1.76 Å. Between atoms other than H it is O–N at 2.77 Å.", "No moments survive from a start with parallel spins.", "The band gap is indirect, from the zone-boundary point k = (0, 0.5, 0.5) to the zone-boundary point k = (0.5, 0.5, 0.5). The least direct gap lies at the zone-boundary point k = (0.5, 0.5, 0.5). Here k is in the reciprocal axes of the conventional cell."]}, "run_times": {"relaxation_and_ground_state": ["The learned potential PET-MAD, first guess at the structure, which DFT may not use (40 atoms): 32 s on 4 vCPUs (AMD EPYC).", "r²SCAN+rVV10 single point, 2 runs (40 atoms, 32 k-points, spin-polarised): 8 to 9 s each on 16 vCPUs (AMD EPYC).", "r²SCAN+rVV10 relaxation, 4 runs (40 atoms): from 11 s (18 k-points, 8 steps) to 25 s (32 k-points, 11 steps) on 16 vCPUs (AMD EPYC), summing to 69 s.", "r²SCAN+rVV10 single point with band energies, 3 runs (40 atoms, 32 k-points): from 7 s (bands at 15 k-points) to 14 s (bands at 131 k-points) on 16 vCPUs (AMD EPYC), summing to 30 s.", "Together these used 33 vCPU-minutes."]}}